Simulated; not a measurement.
{"formula": "CuSn4S8", "space_group": "F-43m", "property": "orbital make-up of the electronic states", "method": {"name": "r²SCAN, with Löwdin's projections of the states", "program": "our DFT code", "known_error": "In our tests on 61 crystals, our DFT code and VASP agreed within 0.05 eV on a centre and 1 point on a share nine times in ten, but another choice of orbitals often changes a share by 10 to 60% of itself, and typically moves a centre by 0.1 eV, or by 0.3 for an early metal's d and 0.7 for a metal's p."}, "notes": ["Our DFT code projects the states on free atoms' orbitals, made orthogonal by Löwdin's method, and our own script averages over energy, so counts and shares are approximate.", "A shell's centre is the mean energy of the middle 80% of its filled states, over all its element's atoms, and its marks are the means around their 10% and 90% points. Its count includes its share of the bonds, so a formally empty shell has one too.", "Energies are from the Fermi level, and states are counted down to −12 eV, or −17 for Sn 5s, Sn 5p and S 3p. A shell may have gaps between its marks, so its centre is a mean and needn't be a level. Weight in a distant band can pull a mark far out, and the centre too.", "Densities of states are of both spins, and are converged to about 5%, except beside narrow peaks and in dips. Those at the Fermi level are averaged over about 0.1 eV, so beside a steep edge they take in its tail.", "The rest of the states lies in shells that aren't named, such as most elements' outer s, or in no orbital, as between the atoms. Most metals' empty p shells aren't projected on, so their neighbours' counts and shares take in part of that weight.", "These states are calculated without spin–orbit coupling, which would split Sn 5p."], "values": {"filled_shells": {"Cu 3d": {"electrons_per_atom": 9.7, "centre_eV": -2.71, "lower_mark_eV": -4.5, "upper_mark_eV": -1.6}, "Sn 5s": {"electrons_per_atom": 1.3, "centre_eV": -8.84, "lower_mark_eV": -15.0, "upper_mark_eV": -3.6}, "Sn 5p": {"electrons_per_atom": 1.9, "centre_eV": null, "lower_mark_eV": null, "upper_mark_eV": -3.5}, "S 3p": {"electrons_per_atom": 4.6, "centre_eV": -4.08, "lower_mark_eV": -7.2, "upper_mark_eV": -2.1}}, "states_at_the_fermi_level_per_eV_per_atom": 0.23, "mean_states_per_eV_per_atom_in_ranges_from_the_fermi_level": {"−1.5 to 0 eV": 0.085, "−0.3 to 0 eV": 0.17, "0 to 0.3 eV": 0.35, "0 to 1.5 eV": 0.36}, "shares_at_the_fermi_level_percent": {"S 3p": 51, "Sn 5s": 35, "Cu 3d": 3, "Sn 5p": 2, "the rest": 8}, "states_at_the_fermi_level_per_eV_per_atom_of_its_element": {"Cu 3d": 0.089, "Sn 5s": 0.26, "Sn 5p": 0.017, "S 3p": 0.19}}, "structure": {"cell": {"a": 10.497}, "sites": [["Cu", "4a", 0, 0, 0], ["Sn", "16e", 0.3781, 0.3781, 0.3781], ["S", "16e", 0.127, 0.127, 0.127], ["S", "16e", 0.6238, 0.6238, 0.6238]], "relaxed_in": "r²SCAN", "starting_structure": "a calculated one from the Materials Project"}, "ground_state": {"method": "r²SCAN", "program": "our DFT code", "energy_above_hull_meV_per_atom": 22, "magnetic_order": "none"}, "notes_on_the_results": {"notes": ["Part of Sn 5p lies far down, among the s bands, which pull its lower mark down to −14.6 eV, and can pull its centre too, which comes out at −7.32 eV, so neither is given as a value.", "Within 1.5 eV of the Fermi level the density of states, per eV and atom and averaged over about 0.1 eV, is highest (0.74) at the lower end of that range. Unaveraged, it is under 0.002, as in a gap or a very light band, from about −1.44 to −0.64 eV.", "The remaining notes are on the crystal's structure and ground state.", "The ground state's Fermi level lies about 0.6 eV above a gap of about 0.8 eV, with 1 electron between them for every 13 atoms."]}, "run_times": {"this_property": ["Our DFT code, r²SCAN single point with density of states (13 atoms, 6×6×6 k-mesh, 11×11×11 k-mesh for the density of states): 20 s on 16 vCPUs (AMD EPYC)."]}}